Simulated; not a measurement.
{"formula": "Rb2AgNp3S8", "space_group": "P1", "property": "Mössbauer parameters", "of": {"nucleus": "237Np"}, "method": {"name": "r²SCAN+rVV10", "program": "dft", "known_error": "In our tests its isomer shifts missed 6 measured ones by 6 mm/s on average, of a range of 92."}, "notes": ["The parameters are for atoms at rest. They are calculated with harder PAW data than usual. Velocities are for the γ ray of 59.54 keV. The coupling is eQVzz, for the ground level's tabulated quadrupole moment Q of +3886 mb (Stone, IAEA, INDC(NDS)-0833, 2021). A site's number counts its element's sites in the structure's order.", "The isomer shift is against NpAl₂, from the density at the nucleus by a straight line that is fitted to the measured shifts of 6 sites. So few sites, of which only one is in a metal, make the known error itself unsure. The one of Np(VI) was missed by 16 mm/s when it was left out of the fit. We haven't compared this nucleus's calculated couplings with measured ones.", "Spin–orbit coupling is left out, which can move the gradients at and beside Np. In our tests it moved some heavy elements' by next to nothing, and Bi's in Bi₂Se₃ by over half.", "The gradients are those of the magnetic state, whose order, uneven filling of the orbitals or slight distortion can give a site a gradient or an asymmetry that the structure's symmetry forbids.", "The remaining notes are on the crystal's structure and ground state.", "A partly filled 5f shell has several states in r²SCAN, and a calculation can end in one that is up to 0.1 eV per atom above the lowest, with another gap and another ranking of the magnetic orders. An order of the 5f electrons can distort a crystal far more here than it really does: in our tests it strained a cubic one by 3.5%.", "The ground state's moments on neptunium are the spins alone, without the orbital moments that spin–orbit coupling brings. The real moments on neptunium, and their order, may be quite different, or they may vanish.", "r²SCAN puts the filled 5f levels of neptunium too high and the empty ones too low, so the real gap may be much wider than r²SCAN's.", "r²SCAN+rVV10 can choose the wrong magnetic order, or give one to a crystal that really has none."], "caution": "The crystal's structure or ground state is in some doubt; see the notes after the results.", "structure": {"cell": {"a": 7.861, "b": 7.936, "c": 8.073, "alpha": 103.75, "beta": 90.95, "gamma": 119.02}, "sites": [["Rb", "1a", 0, 0, 0], ["Rb", "1a", 0.3342, 0.676, 0.0106], ["Ag", "1a", 0.8656, 0.765, 0.486], ["Np", "1a", 0.4199, 0.3341, 0.5107], ["Np", "1a", 0.4215, 0.8402, 0.5198], ["Np", "1a", 0.916, 0.3343, 0.5088], ["S", "1a", 0.1125, 0.7229, 0.6893], ["S", "1a", 0.1375, 0.2549, 0.6945], ["S", "1a", 0.2217, 0.4442, 0.3233], ["S", "1a", 0.2314, 0.9548, 0.3346], ["S", "1a", 0.5992, 0.712, 0.7018], ["S", "1a", 0.6196, 0.2326, 0.7007], ["S", "1a", 0.685, 0.3915, 0.3092], ["S", "1a", 0.7195, 0.9429, 0.3342]], "relaxed_in": "r²SCAN+rVV10", "starting_structure": "a calculated one from the Alexandria database"}, "values": {"sites": {"Np1": {"isomer_shift_mm_per_s": -15, "quadrupole_coupling_mm_per_s": null}, "Np2": {"isomer_shift_mm_per_s": -4, "quadrupole_coupling_mm_per_s": null}, "Np3": {"isomer_shift_mm_per_s": -4, "quadrupole_coupling_mm_per_s": null}}, "mean_isomer_shift_mm_per_s": -8}, "ground_state": {"method": "r²SCAN+rVV10", "program": "dft", "energy_above_hull_meV_per_atom": 113, "magnetic_order": "ferromagnetic", "kind_of_order_is_decided_in_this_method": false}, "notes_on_the_results": {"notes": ["At Np1 the calculation gives a quadrupole coupling eQVzz of +29.53 mm/s, from Vzz = +15.1 at 65° to its shortest bond (to S) and η = 0.77, with Vzz in 10²¹ V/m².", "At Np2 the calculation gives a quadrupole coupling eQVzz of +40.76 mm/s, from Vzz = +20.8 at 62° to its shortest bond (to S) and η = 0.36, with Vzz in 10²¹ V/m².", "At Np3 the calculation gives a quadrupole coupling eQVzz of +33.43 mm/s, from Vzz = +17.1 at 64° to its shortest bond (to S) and η = 0.83, with Vzz in 10²¹ V/m².", "No quadrupole coupling is given as a value, since the f shell may be partly filled, and this calculation can't be relied on for which of its orbitals are filled.", "No hyperfine field is given, since at Np it usually comes mostly from the 5f electrons' orbital moment, which needs spin–orbit coupling.", "The remaining notes are on the crystal's structure and ground state.", "The crystal's relaxation began in space group R3m with 14 atoms in the primitive cell, and didn't keep that symmetry.", "The magnetic order is undecided, since an order that lay near or below parallel spins in rougher runs has no final run on this structure."]}, "run_times": {"this_property": ["r²SCAN+rVV10 single point with electric field gradients, with its SCF unconverged, 2 runs (28 atoms, 100 k-points, spin-polarised, 800 eV cutoff): 96 min to 2.1 h each on 32 vCPUs (Intel Xeon).", "r²SCAN+rVV10 single point with electric field gradients (28 atoms, 100 k-points, spin-polarised, 800 eV cutoff): 2.8 h on 32 vCPUs (Intel Xeon).", "Together these used 209 vCPU-hours."]}}